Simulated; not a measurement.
{"formula": "Nb2Mn3Ni", "space_group": "P6_3/mmc", "property": "surface energy and work function", "of": {"face": "(1 0 -1 1)", "terminations": ["2 Mn, with Ni at 0.33 Å beneath it as cut", "Nb, with NbMn at 0.71 Å beneath it as cut"]}, "method": {"name": "r²SCAN on a slab", "program": "dft", "known_error": "In our r²SCAN tests on four faces of Fe and Ni, work functions were 0.25 to 1.0 eV too low, and Fe's mean surface energy matched measurement; other magnets' are untested."}, "notes": ["The slab was started in the crystal's magnetic order, and no other was tried at the face.", "The surface stress is rough: in our test on one face of a metal, it went from 0.8 to 1.9 N/m with the mesh and the thickness.", "The moments are sizes, for each element's outermost atoms, however deep those lie. Each is within a sphere whose radius is about 0.4 of its atom's shortest bond, so a change in that bond at the face changes the value by that alone.", "The cut breaks 31.2 Nb–Mn (2.86 to 2.92 Å), 11.2 Nb–Ni (2.91 to 2.97 Å), 8.9 Mn–Mn (2.39 to 2.57 Å), 6.7 Mn–Ni (2.46 to 2.48 Å) and 6.7 Nb–Nb (2.88 to 3.15 Å) bonds per nm², for the two new faces together.", "The slab's two sides differ, so its energy and stress are their means, and any pair of numbers is in the order of the terminations.", "The slab is bare and stoichiometric. A learned potential (PET-OMat) chose its cut and starting positions, from which r²SCAN relaxed it, with its middle held. A reconstruction may have been missed, and no other thickness was tried.", "The remaining notes are on the crystal's structure and ground state.", "r²SCAN can give a metal moments that are too large, or that the real one lacks, and can choose the wrong order."], "caution": "The crystal's structure or ground state is in some doubt; see the notes after the results.", "values": {"mean_surface_energy_J_per_m2": 2.34, "work_function_eV": [4.19, 4.08], "mean_tensile_surface_stress_averaged_over_directions_N_per_m": 0.9, "outer_atoms_move_out_from_slab_middle_A": [{"Mn": 0.03}, {"Nb": -0.46}], "moment_within_spheres_of_topmost_atoms_μB": [{"Mn": 3.6, "Ni": 0.49}, {"Mn": 3.76, "Ni": 0.62}], "their_moment_within_spheres_in_the_crystal_μB": [{"Mn": 2.98, "Ni": 0.72}, {"Mn": 2.97, "Ni": 0.72}]}, "structure": {"cell": {"a": 4.987, "c": 7.927}, "sites": [["Nb", "4f", "1/3", "2/3", 0.0658], ["Mn", "6h", 0.8293, 0.6586, 0.25], ["Ni", "2a", 0, 0, 0]], "relaxed_in": "r²SCAN", "starting_structure": "a calculated one from the Alexandria database", "slab": {"atoms": 72, "thickness_A": 11.4, "surface_cell": {"a": 9.4, "b": 9.91, "gamma": 74.1}}}, "ground_state": {"method": "r²SCAN", "program": "dft", "energy_above_hull_meV_per_atom": 31, "magnetic_order": "antiferromagnetic"}, "notes_on_the_results": {"notes": ["Another cut of this face gives 2.37 J/m², as the mean of its two sides.", "The remaining notes are on the crystal's structure and ground state.", "In its magnetic order, a distortion strains the crystal by up to 1.3% and shifts atoms by up to 0.08 Å, which is averaged out in the structure that is given."]}, "run_times": {"this_property": ["The learned potential PET-OMat, first guess at the structure, which DFT may not use (24 atoms): 11 s on 4 vCPUs (AMD EPYC).", "The learned potential PET-OMat, screening and relaxations of candidate slabs, 3 runs (at most 96 atoms): from 60 s (1 face) to 3.0 min (7 faces) on 16 vCPUs (AMD EPYC), summing to 5.0 min.", "r²SCAN relaxation in a fixed cell, 5 runs (spin-polarised, cell with vacuum): from 2.2 min (48 atoms, 40 k-points, 6 steps) to 24 min (72 atoms, 16 k-points, 7 steps) on 16 vCPUs, summing to 51 min.", "r²SCAN single point, 2 runs (spin-polarised): 2.2 min (24 atoms, 616 k-points) and 12 min (48 atoms, 77 k-points, cell with vacuum) on 4 vCPUs.", "r²SCAN single point, 3 runs (spin-polarised): from 3.2 min (24 atoms, 648 k-points) to 22 min (72 atoms, 36 k-points, cell with vacuum) on 16 vCPUs (Intel Xeon), summing to 31 min.", "r²SCAN single point, 3 runs (spin-polarised): from 5 s (24 atoms, 693 k-points) to 17 s (72 atoms, 36 k-points, cell with vacuum) on one H100 GPU, summing to 32 s.", "Together these used 24 vCPU-hours and 32 s of an H100.", "These runs were for 5 cuts of its faces together."]}}